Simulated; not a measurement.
{"material": "amorphous Si₉₅Sr₅ oxynitride with 48% N", "nominal_atomic_percent": {"N": 29.34, "O": 31.79, "Si": 36.93, "Sr": 1.94}, "how_its_cells_were_made": "The learned potential PET-MAD-S 1.6 cooled 6 melts of about 102 atoms (starting temperature 3700 to 4200 K) at 81 to 92 K/ps, with its pressure corrected to DFT's, to 45% of their starting temperature, and then to 300 K in a few ps. VASP, in r²SCAN+rVV10 without spin, then relaxed each glass's atoms and volume at 0 K. Springs kept the hot anions from pairing. So fast a quench leaves more disorder than a real glass has, and the composition may really crystallise or unmix.", "cell": "Number 1 of 6. One cell's values scatter about the glass's.", "atoms_in_the_cell": {"N": 30, "O": 33, "Si": 38, "Sr": 2}, "structure": {"method": "A learned potential's quench, last relaxed in r²SCAN+rVV10 by our DFT code.", "cubic_cell_side_angstrom": 10.897, "positions_angstrom": {"N": [[3.79, 9.66, 2.2], [6.61, 9.15, 2.97], [7.27, 4.28, 4.84], [8.88, 7.8, 1.96], [9.05, 6.44, 6.52], [2.71, 4.79, 1.93], [9.01, 2.35, 3.98], [5.14, 5.47, 3.05], [8.07, 5.12, 2.22], [0.95, 1.42, 10.61], [5.72, 0.32, 1.24], [3.91, 2.35, 1.04], [5.12, 0.21, 4.3], [6.89, 2.74, 1.74], [0.48, 4.09, 0.32], [4.15, 6.91, 0.4], [10.71, 4.82, 8.4], [3.78, 3.09, 3.84], [1.57, 6.11, 10.57], [7.13, 7.34, 10.88], [1.58, 2.16, 1.95], [9.47, 8.19, 4.42], [0.17, 7.63, 8.2], [7.38, 4.43, 10.39], [6.72, 3.67, 7.75], [8.24, 0.4, 2.7], [9.36, 2.69, 1.17], [5.72, 2.01, 5.79], [3.91, 8.5, 4.32], [7.91, 10.85, 5.5]], "O": [[5.6, 7.08, 8.91], [9.79, 5.14, 4.32], [1.96, 0.96, 8.07], [8.51, 6.58, 8.84], [0.09, 6.0, 2.17], [10.35, 10.85, 4.24], [9.37, 5.9, 0.19], [9.47, 3.44, 6.35], [3.0, 1.3, 5.67], [2.14, 3.8, 9.23], [3.18, 5.91, 4.82], [5.09, 9.22, 10.51], [9.73, 8.51, 10.38], [6.02, 2.12, 10.11], [10.46, 2.01, 8.38], [2.54, 7.83, 6.58], [4.96, 4.51, 5.77], [0.1, 10.28, 8.97], [4.89, 7.3, 6.54], [1.16, 3.08, 6.64], [0.58, 6.78, 5.52], [4.78, 4.21, 9.63], [3.5, 5.53, 7.84], [1.21, 9.06, 3.48], [5.77, 10.29, 6.9], [2.66, 7.17, 2.37], [7.82, 9.88, 0.52], [3.68, 2.8, 7.61], [0.48, 9.32, 6.02], [1.54, 8.68, 10.53], [3.27, 0.13, 10.81], [7.27, 6.87, 4.09], [3.25, 7.82, 8.95]], "Si": [[0.93, 7.9, 6.66], [5.52, 7.62, 10.48], [4.97, 9.62, 3.54], [3.58, 4.11, 8.58], [1.23, 5.33, 1.2], [8.37, 2.03, 2.42], [7.09, 10.43, 1.88], [7.99, 6.0, 10.22], [10.63, 3.36, 7.44], [8.86, 0.62, 4.34], [3.87, 6.09, 1.94], [2.37, 2.06, 6.93], [2.99, 3.13, 2.29], [6.3, 0.36, 5.69], [4.36, 1.69, 4.78], [8.44, 8.42, 0.44], [6.27, 3.6, 6.17], [4.25, 6.94, 8.02], [6.89, 5.36, 3.52], [2.71, 8.63, 3.06], [4.43, 10.21, 0.76], [0.92, 4.76, 9.73], [0.19, 8.76, 9.54], [8.93, 3.82, 4.87], [2.62, 7.42, 10.4], [0.6, 0.92, 9.02], [6.3, 3.6, 9.31], [9.89, 6.58, 5.13], [9.85, 6.3, 7.94], [8.02, 8.14, 3.39], [2.45, 1.43, 0.59], [0.18, 2.54, 0.87], [5.62, 1.98, 0.85], [3.63, 7.34, 5.48], [4.21, 4.7, 4.37], [10.81, 9.34, 4.48], [7.98, 3.86, 0.99], [9.4, 6.18, 1.81]], "Sr": [[7.37, 8.29, 6.77], [4.69, 0.54, 8.54]]}}, "density": {"method": "The volume that VASP's r²SCAN+rVV10 gave after the learned potential's quench.", "known_error": "It was 4% from the measured density (root mean square) in 45 oxide glasses and dense films.", "g_per_cm3": 2.81}, "thermal_conductivity": {"method": "Calculated by the harmonic theory of Allen and Feldman, in r²SCAN+rVV10 without spin, by our plane-wave PAW DFT code. That relaxed the cell's atoms again at its volume, to 0.003 eV/Å, and found its force constants by perturbation theory, at 500 eV and Γ. They were interpolated to 4×4×4 wavevectors, with the long-ranged forces of the Born charges. A mode's diffusivity sums its couplings to the others by the heat flux, and we gave that sum's delta function a Gaussian's standard deviation of 1.6 meV, which is four spacings of the lower half of the modes. The modes have Bose–Einstein statistics, and the structure is frozen at every temperature. Anharmonicity, the long free paths of sound waves, any electrons' heat and a film's interfaces are left out.", "known_error": "It usually reads low, and it failed its check on films. For about 55 bulk oxide glasses at room temperature, it gave a median 0.8 of the measured value, and 0.65 to 1.1 for eight in ten. About a quarter of those were measured as diffusivities, which we multiplied by our own heat capacities. For 19 oxide and nitride films the median was 0.8 too, but that range was 0.5 to 1.6, and it predicted the changes between one laboratory's films no better than assuming none. In–Zn and In–Ga–Zn oxides read 0.45 to 0.75, and no oxide of Hf or Zr could be checked. Other temperatures are nearly unchecked, and the cold values can be much lower still, as Si₃N₄'s was at 100 K.", "at_300_k_w_per_m_k": 1.07, "along_x_y_and_z_at_300_k_w_per_m_k": [1.07, 1.11, 1.04], "by_temperature_w_per_m_k": {"100 K": 0.418, "150 K": 0.655, "200 K": 0.835, "250 K": 0.969, "300 K": 1.07, "400 K": 1.21, "500 K": 1.3, "600 K": 1.35}}, "dielectric_response": {"method": "Perturbation theory in r²SCAN+rVV10 by our DFT code, on a shifted 2×2×2 mesh, with the ions' part from the harmonic modes at Γ. One soft mode can dominate that part in a cell.", "known_error": "These weren't themselves checked against measurements. In 356 oxide cells both constants were a median 2% above those of a method in VASP, whose static constant erred by about 25% against measured oxides. That one was 1.6 to 1.8 times too high for five of nine films with much La or Zr, and only 0.4 to 0.6 of the four highest measured constants, those of Nb₂O₅, SrTa₂O₆, LaLuO₃ and a bismuth borate.", "electronic_dielectric_constant": 3.05, "static_dielectric_constant": 6.67, "mean_born_charges_e": {"N": -2.19, "O": -1.85, "Si": 3.2, "Sr": 2.58}}, "run_times": ["r²SCAN+rVV10 relaxation, perturbation theory with a field and Allen–Feldman sums in our DFT code (103 atoms): 380 s on 16 vCPUs (AMD EPYC)."]}